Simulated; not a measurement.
{"title": "On fluorinated monoclinic ZrO₂(-111), with 18.0 F per nm², HCl hands one Cl to one Zr atom, and leaves with one of the surface's halogen atoms", "sort": "barrier of a ligand exchange", "process": "A model of a step in thermal atomic layer etching. Materials and reagents are varied systematically, so this pair needn't be a known or workable etch.", "equation": "F* + HCl → Cl* + HF", "notation": "A star marks what is bound to the surface. Each gas is the one written molecule, though some would condense or form dimers, as those of Al and Ga do strongly.", "surface": "fluorinated monoclinic ZrO₂(-111), with 18.0 F per nm². The reacting atom is one of the top Zr atoms, chosen for its bonds to F. It starts with 5 F and 3 O as neighbours, of which 1 F is terminal. Only paths that hand the ligand to that atom were searched.", "series": [{"series": "On fluorides and fluorinated surfaces, HCl hands one Cl to a metal atom, and leaves with one of the surface's halogen atoms", "what_changes": "the surface", "here": "fluorinated monoclinic ZrO₂(-111), with 18.0 F per nm²"}, {"series": "On fluorinated monoclinic ZrO₂(-111), with 18.0 F per nm², a reagent hands one Cl to one Zr atom, and leaves with one of the surface's halogen atoms", "what_changes": "the reagent", "here": "HCl"}, {"series": "On fluorinated monoclinic ZrO₂(-111), with 18.0 F per nm², HL hands one L to one Zr atom, and leaves with one of the surface's halogen atoms", "what_changes": "the ligand L", "here": "Cl"}], "method": {"slab": "The slab was cut from the bulk crystal, with 3 trilayers, of which the lowest is held. Some of the top layer's O were each exchanged for two F, at places that were sought with the learned potential PET-MAD and ranked in r²SCAN+rVV10. That layer is an oxyfluoride, with about a quarter of the F below the surface. Its back has the same ending, which is held too. For this record DFT relaxed all but the 48 held atoms of the slab's 132 (Zr₃₆O₄₈F₄₈), in a periodic cell of 11.97 by 12.18 Å at 114° (1.33 nm²) that is 25 Å high.", "dft": "Plane-wave PAW DFT, with a cutoff of 570 eV (around which the plane waves fade out), the Γ point alone, Gaussian smearing of 0.02 eV and a dipole correction. Each gas is one molecule in a box, at the same cutoff. Structures were converged on r²SCAN+rVV10's own forces, to 0.03 eV/Å unless a doubt says otherwise, by our optimiser, in which a learned potential only chooses the next point. Each energy is then a single point with a search for lower electronic states, magnetic ones included. The values in HSE06-D3(BJ), rev-vdW-DF2, RPBE and ωB97M-V are such single points on r²SCAN+rVV10's structures, and not those methods' own minima or saddles. RPBE has no dispersion term, so can put a state that dispersion binds, as it does a large adsorbed molecule, far too high.", "search": "Paths were searched with the potential PET-MAD (PET-MAD-S 1.6, learned from r²SCAN without spin), with D3(BJ) added. From 15 choices of reacting atoms it relaxed 260 poses with the bonds half made, tried to climb from 37 of them to saddles, and drove the bonds from 20 other starts, and found 40 paths, repeats included. The choices were of these sorts: H goes to a terminal F of the same Zr atom; H goes to a terminal F that isn't bonded to that Zr atom; H goes to a bridging F of the same Zr atom; H goes to a bridging F that isn't bonded to that Zr atom. 3 of the lowest paths were then tried in DFT. The record gives one that runs downhill from the gas if there is one, and otherwise the lowest, preferring those without side reactions. A lower path, or another reaction altogether, may exist. Any barrier between the gas and the path's start wasn't searched for in DFT. Where a path's products lie above its saddle, it was ranked mostly by their energy in the potential.", "zero_point_terms": "They are harmonic, from the vibrations of 5 atoms at and around the reacting bonds, with all the others held.", "warnings": "The optimiser's points go through the program's interface for dynamics, which can warn of a trajectory's energy whenever the search jumps to an unrelated structure. A real change of electronic state at a given structure shows against its single point, and is then listed as a doubt."}, "known_errors": ["This sort missed our check against the temperatures at which chlorosilanes begin to exchange Cl for F on fluoride powders, which tests only an order. Over 14 cases, the path's highest point over the free reagent in r²SCAN+rVV10 put 16 of 22 like pairs (73%) in the measured order, where the mark was 75% and chance gives 50%. No other reagent or sort of surface was tested. Si(CH₃)₄, which doesn't react, lay above SiCl₄ on 5 of the 5 fluorides that have both values, where the mark was 5 of 6. No single step's measured barrier was found.", "A search with twice the effort and another seed led DFT to a highest saddle or a product over 0.1 eV lower in 8 of 28 repeated cases (by up to 1.19 eV), and to another sort of outcome in 3. On bare oxides alone, it found a lower one in 4 of 7. A finer k-mesh changed 14 cases' energies by 0.003 eV on average (0.4% of their mean size), and by at most 0.01.", "Molecules and crystals passed our check of the changes between like cases, against measured or tabulated enthalpies, which include the vibrations that these energies lack. r²SCAN+rVV10's mean errors, with their shares of the enthalpies' mean size, were 0.17 eV (5%) for 19 sublimations of halides, 0.10 eV (9%) for 13 gaseous dimers and adducts, 0.31 eV (33%) for 9 gas reactions that each exchange two to four F for Cl (half of it from InF₃ alone) and 0.33 eV (35%) for 4 reactions that form gaseous acetylacetonates. In the first two groups its values mostly lie above the enthalpies. On r²SCAN+rVV10's structures the four shares were 4, 8, 50 and 52% in HSE06-D3(BJ); 11, 10, 39 and 46% in rev-vdW-DF2; 43, 42, 41 and 53% in RPBE; 4, 5, 35 and 24% in ωB97M-V.", "Energies are electronic ones, extrapolated to no smearing, with no zero-point, thermal or entropy terms and no spin–orbit coupling. They hold for this slab and coverage, and the slab's size wasn't varied for this case.", "No deeper bound state was searched for in this case."], "reacting_bonds": {"site_and_mechanism": "H goes to a terminal F that isn't bonded to that Zr atom", "bonds_to_form": ["Cl134–Zr112", "H133–F128"], "bonds_to_break": ["H133–Cl134"], "bonds_free_to_break_or_stay": ["F128–Zr107"]}, "outcome": "No saddle was found on this path, and the barrier is unknown. The atoms were dragged into the product's bonding, and fell out of it when they were let go. The path ends -0.03 eV from the products apart, with a force of 0.6 eV/Å, so it may rise well above them.", "values": [{"quantity": "barrier", "definition": "No saddle was found, in r²SCAN+rVV10. The other methods didn't test that.", "eV": null}, {"quantity": "adsorption energy", "definition": "The energy of the path's start less that of the reactants apart. It's negative where the gas binds, before it reacts. Only places near the reacting sites were searched.", "eV": {"r²SCAN+rVV10": -0.38, "HSE06-D3(BJ)": -0.39, "rev-vdW-DF2": -0.28, "RPBE": 0.27, "ωB97M-V": -0.38}, "agreement": "The slab's 4 methods with dispersion agree on the sign, and span 0.11 eV, or 29% of r²SCAN+rVV10's value. RPBE, without dispersion, has the opposite sign to r²SCAN+rVV10.", "zero_point_term_to_add_eV": {"r²SCAN+rVV10": 0.06}}, {"quantity": "reaction energy", "definition": "The energy of the products apart less that of the reactants apart. It's negative where the step releases energy. The surface after was relaxed from this path's end, and may not be in its lowest form.", "eV": {"r²SCAN+rVV10": 0.39, "HSE06-D3(BJ)": 0.23, "rev-vdW-DF2": 0.39, "RPBE": 0.67, "ωB97M-V": 0.34}, "agreement": "The slab's 4 methods with dispersion agree on the sign, and span 0.16 eV, or 41% of r²SCAN+rVV10's value. RPBE, without dispersion, has the same sign as r²SCAN+rVV10.", "zero_point_term_to_add_eV": {"r²SCAN+rVV10": 0.04}}], "notes": ["Once the gas had left, the ligand moved to another atom, from Zr112 to Zr103 and Zr107.", "DFT also converged a saddle of a proposed path, at +0.31 eV from the reactants apart, which isn't on the path that is given."], "states": {"about": "All of these are r²SCAN+rVV10's, unless a key names another method. An atom's number is its place in the cell, and a bonded neighbour is any atom within about 1.3 times the sum of the covalent radii, which at a saddle can be a mere contact. Energies count from the surface before the step, with any arriving gas far away. Stiff vibrations are the harmonic ones above 1300 cm⁻¹, of the atoms around the reacting bonds alone. A slab's gap and edges are those of the whole thin slab at its k-points, surface states and underside included, so they aren't the material's own. Where a molecule has no bound empty level, its LUMO is a state of its box. The dipole is the whole cell's, and is positive where its positive end is on top.", "in_order": [{"state": "the surface before the step", "is": "a minimum", "lengths_Å": {"F128–Zr107": 1.89}, "bonded_neighbours_Å": {"Zr107": "F128 1.89, F121 2.05, F101 2.20, F95 2.29, F125 2.37, O109 2.16, O91 2.23, O80 2.45, O88 2.56", "Zr112": "F131 1.89, F102 2.20, F118 2.23, F121 2.33, F117 2.41, O109 2.03, O88 2.17, O86 2.19", "F128": "Zr107 1.89"}, "bader_charges_e": {"Zr107": 2.78, "Zr112": 2.78, "F128": -0.66}, "gap_eV": {"r²SCAN+rVV10": 4.72, "HSE06-D3(BJ)": 5.87}, "band_edges_from_the_vacuum_eV": {"r²SCAN+rVV10": {"highest_filled": -9.63, "lowest_empty": -4.91}, "HSE06-D3(BJ)": {"highest_filled": -10.51, "lowest_empty": -4.64}}, "dipole_e_Å": 0.02}, {"state": "the arriving gas", "is": "a molecule of HCl", "lengths_Å": {"H133–Cl134": 1.28}, "stiff_vibrations_per_cm": [2969], "bonded_neighbours_Å": {"H133": "Cl134 1.28", "Cl134": "H133 1.28"}, "bader_charges_e": {"H133": 0.29, "Cl134": -0.29}, "homo_lumo_gap_eV": {"r²SCAN+rVV10": 7.77, "HSE06-D3(BJ)": 8.29}}, {"state": "the path's start", "is": "a minimum", "energy_eV": -0.38, "lengths_Å": {"Cl134–Zr112": 4.4, "H133–F128": 1.83, "H133–Cl134": 1.29, "F128–Zr107": 1.92}, "stiff_vibrations_per_cm": [2789], "bonded_neighbours_Å": {"Zr107": "F128 1.92, F121 2.06, F101 2.21, F95 2.24, F125 2.60, O109 2.14, O91 2.20, O80 2.32, O88 2.46", "Zr112": "F131 1.89, F102 2.19, F118 2.23, F121 2.32, F117 2.39, O109 2.04, O88 2.19, O86 2.19", "F128": "Zr107 1.92", "H133": "Cl134 1.29", "Cl134": "H133 1.29, Zr103 3.10"}, "bader_charges_e": {"Zr107": 2.78, "Zr112": 2.79, "F128": -0.69, "H133": 0.38, "Cl134": -0.33, "sum over the atoms from the gas": 0.05}, "gap_eV": {"r²SCAN+rVV10": 4.55, "HSE06-D3(BJ)": 5.56}, "dipole_e_Å": 0.11, "other_bonds_since_the_reactants": "Zr103–Cl134 formed"}, {"state": "the path's end", "is": "no minimum, but the point to which the atoms were dragged", "energy_eV": 0.35, "lengths_Å": {"Cl134–Zr112": 2.82, "H133–F128": 1.03, "H133–Cl134": 1.74, "F128–Zr107": 2.19}, "other_bonds_since_the_reactants": "Zr103–Cl134 formed"}, {"state": "the surface after the step", "is": "a minimum", "lengths_Å": {"Cl134–Zr112": 4.28}, "bonded_neighbours_Å": {"Zr107": "F121 2.05, F101 2.21, F95 2.28, F125 2.34, O109 2.13, O91 2.22, O80 2.38, O88 2.51, Cl134 2.44", "Zr112": "F131 1.89, F102 2.17, F118 2.22, F121 2.30, F117 2.39, O109 2.03, O88 2.19, O86 2.20", "Cl134": "Zr107 2.44, Zr103 3.18"}, "bader_charges_e": {"Zr107": 2.71, "Zr112": 2.79, "Cl134": -0.6}, "gap_eV": {"r²SCAN+rVV10": 4.16, "HSE06-D3(BJ)": 5.15}, "band_edges_from_the_vacuum_eV": {"r²SCAN+rVV10": {"highest_filled": -9.11, "lowest_empty": -4.95}, "HSE06-D3(BJ)": {"highest_filled": -9.81, "lowest_empty": -4.66}}, "dipole_e_Å": 0.0, "other_bonds_since_the_reactants": "Zr103–Cl134 and Zr107–Cl134 formed"}, {"state": "the leaving gas", "is": "a molecule of HF", "lengths_Å": {"H133–F128": 0.92}, "stiff_vibrations_per_cm": [4093], "bonded_neighbours_Å": {"F128": "H133 0.92", "H133": "F128 0.92"}, "bader_charges_e": {"F128": -0.72, "H133": 0.72}, "homo_lumo_gap_eV": {"r²SCAN+rVV10": 9.74, "HSE06-D3(BJ)": 10.74}}]}, "structures": {"about": "Positions in Å of the reacting groups and the atoms that hold them, with the vacuum along +z. The minima and saddles are r²SCAN+rVV10's. The slab is periodic in its plane, so two bonded atoms may be printed a cell apart.", "the path's start": "Zr103 10.18 -0.35 14.69; Zr107 7.63 1.99 14.69; Zr112 10.56 3.39 15.10; F128 7.31 0.93 16.26; H133 8.45 0.47 17.62; Cl134 9.64 -0.01 17.73", "the surface after the step": "Zr103 -1.87 -0.32 14.69; Zr107 -4.32 2.00 14.75; Zr112 -1.39 3.43 15.08; Cl134 -4.12 0.59 16.74"}, "run_times": ["search for a molecule's low forms with the learned potential OrbMol-v2, 2 runs (2 atoms): 9 to 16 s each on 8 vCPUs (AMD EPYC).", "search for the step's paths with the learned potential PET-MAD and D3(BJ) (134 atoms): 5,767 s on 16 vCPUs (AMD EPYC).", "r²SCAN+rVV10 relaxation, with the learned potential PET-MAD choosing the steps, 10 runs (132 to 134 atoms): 43 to 210 s each on 16 vCPUs (AMD EPYC).", "r²SCAN+rVV10 single point, with a search for lower electronic states, 12 runs (132 to 134 atoms): 82 to 131 s each on 16 vCPUs (AMD EPYC).", "r²SCAN+rVV10 relaxation of a molecule in the DFT code, with the learned potential PET-MAD choosing the steps, 3 runs (2 atoms): 9 to 18 s each on 8 vCPUs (AMD EPYC).", "r²SCAN+rVV10 single point of a molecule in the DFT code, with a search for lower electronic states, 5 runs (2 atoms): 14 to 37 s each on 8 vCPUs (AMD EPYC).", "r²SCAN+rVV10 search for saddles and their ends in the DFT code, with the learned potential PET-MAD choosing the steps (134 atoms): 3,184 s on 16 vCPUs (AMD EPYC).", "rev-vdW-DF2 single point of a molecule in the DFT code, with a search for lower electronic states, 4 runs (2 atoms): 14 to 21 s each on 8 vCPUs (AMD EPYC).", "RPBE single point of a molecule in the DFT code, with a search for lower electronic states, 4 runs (2 atoms): 8 to 9 s each on 8 vCPUs (AMD EPYC).", "HSE06-D3(BJ) single point of a molecule in the DFT code, with a search for lower electronic states, 4 runs (2 atoms): 13 to 19 s each on 8 vCPUs (AMD EPYC).", "ωB97M-V single point of a molecule in the DFT code, with a search for lower electronic states, 4 runs (2 atoms): 36 to 66 s each on 8 vCPUs (AMD EPYC).", "rev-vdW-DF2 single point, with a search for lower electronic states, 3 runs (132 atoms): 43 to 47 s each on 16 vCPUs (AMD EPYC).", "RPBE single point, with a search for lower electronic states, 3 runs (132 atoms): 29 to 34 s each on 16 vCPUs (AMD EPYC).", "HSE06-D3(BJ) single point, with a search for lower electronic states (132 atoms): 21 s on one H100.", "ωB97M-V single point, with a search for lower electronic states, 3 runs (132 atoms): 44 to 47 s each on one H200.", "rev-vdW-DF2 single points on 2 structures in the DFT code, with a search for lower electronic states (134 atoms): 94 s on 16 vCPUs (AMD EPYC).", "RPBE single points on 2 structures in the DFT code, with a search for lower electronic states (134 atoms): 93 s on 16 vCPUs (AMD EPYC).", "HSE06-D3(BJ) single points on 2 structures in the DFT code, with a search for lower electronic states (134 atoms): 34 s on one H200.", "ωB97M-V single points on 2 structures in the DFT code, with a search for lower electronic states (134 atoms): 85 s on one H200.", "r²SCAN+rVV10 force constants by finite differences in the DFT code, 3 runs (132 to 134 atoms): 161 to 327 s each on 16 vCPUs (AMD EPYC).", "r²SCAN+rVV10 force constants by finite differences in the DFT code, 2 runs (2 atoms): 25 to 41 s each on 8 vCPUs (AMD EPYC).", "HSE06-D3(BJ) single point, with a search for lower electronic states, 2 runs (132 atoms): 19 s each on one H200.", "search for low forms with the learned potential PET-MAD and D3(BJ) (132 atoms): 1,340 s on 16 vCPUs (Intel Xeon).", "r²SCAN+rVV10 relaxation of a molecule in the DFT code, with the learned potential OrbMol-v2 choosing the steps, 2 runs (2 atoms): 12 to 13 s each on 16 vCPUs (AMD EPYC)."]}